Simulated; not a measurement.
{"formula": "Bi2ScGaO6", "space_group": "P2_1/c", "property": "relaxed structure and formation energy", "method": {"name": "r²SCAN", "program": "dft", "known_error": "On oxides and halides in our tests, it missed measured formation enthalpies by 0.07 eV per atom and volumes by 1% on average. Its competing phases and elements may have used any of our builds. Put on one zero, their energies agreed within 0.13 meV per atom in nine of ten, but about one magnetic run in fifty ended in another state."}, "notes": ["A learned potential took the relaxation's first steps, and DFT finished it. No distortion of lower symmetry was looked for, except any that an order of spins or orbitals brings, so the crystal may be unstable against one.", "The values with spin–orbit coupling rest on a further run, with no atom moved. All the others leave it out. In our tests on four compounds of Pb, formation energies lay 0.12 eV per atom below measured enthalpies on average without the coupling, and 0.03 below with it.", "The hull is built from a list of measured and predicted phases of these elements, in the same method. Most of those were relaxed by a learned potential and then loosely by DFT, which in a few left the potential's cell as it was.", "In our tests the cohesive energies of 22 transition metals missed by 0.4 eV per atom on average, and a compound carries its elements' errors in proportion.", "Without spin–orbit coupling, which lowers free atoms of Tl, Pb, Bi and Po, the cohesive energy is too high.", "A label such as O1 counts that element's sites, in the structure's order.", "Our list of phases has no other structure of this formula, so none was compared.", "With spin–orbit coupling a gap in r²SCAN is usually too narrow, so it needn't be nearer the real one than the gap without."], "structure": {"cell": {"a": 5.471, "b": 5.72, "c": 9.592, "beta": 124.7}, "sites": [["Bi", "4e", 0.2405, 0.0448, 0.749], ["Sc", "2a", 0, 0, 0], ["Ga", "2d", 0.5, 0, 0.5], ["O", "4e", 0.1511, 0.1905, 0.4528], ["O", "4e", 0.2667, 0.7036, 0.4514], ["O", "4e", 0.3575, 0.0289, 0.2571]], "relaxed_in": "r²SCAN", "before_relaxation": {"source": "a calculated one from the Alexandria database", "space_group": "P2_1/c", "cell": {"a": 5.525, "b": 5.785, "c": 9.678, "beta": 124.78}, "sites": [["Bi", "4e", 0.2397, 0.05, 0.7496], ["Sc", "2a", 0, 0, 0], ["Ga", "2d", 0.5, 0, 0.5], ["O", "4e", 0.1494, 0.1914, 0.4512], ["O", "4e", 0.2648, 0.7022, 0.4505], ["O", "4e", 0.3583, 0.0315, 0.2565]]}}, "values": {"formation_energy_eV_per_atom": -2.079, "energy_above_hull_meV_per_atom": 57, "cohesive_energy_eV_per_atom": 4.93, "band_gap_eV": 3.23, "gap_is_direct": false, "least_direct_gap_eV": 3.42, "density_g_per_cm3": 8.46, "volume_Å3_per_atom": 12.34, "magnetic_order": "none", "formation_energy_with_spin_orbit_eV_per_atom": -1.981, "band_gap_with_spin_orbit_eV": 2.65, "least_direct_gap_with_spin_orbit_eV": 2.82, "dimensions_of_bonding": 3, "is_polar": false, "nearest_neighbours_Å": {"Ga–O": 2.0, "Sc–O": 2.11, "Bi–O": 2.27}, "neighbours": {"Bi": "8 O at 2.27 to 2.74 Å [2 more O at 3.27 to 3.34 Å]", "Sc": "6 O (4 at 2.11 and 2 at 2.12 Å) [ScO₆ octahedron]", "Ga": "6 O (2 at 2.00 and 4 at 2.01 Å) [GaO₆ octahedron]", "O1": "1 Ga at 2.01 Å, 1 Sc at 2.11 Å and 3 Bi (1 at 2.33 and 2 at 2.73 Å)", "O2": "1 Ga at 2.01 Å, 1 Sc at 2.12 Å and 3 Bi (1 at 2.34, 1 at 2.72 and 1 at 2.74 Å)", "O3": "1 Ga at 2.00 Å, 1 Sc at 2.11 Å and 2 Bi at 2.27 and 2.51 Å"}, "shortest_distances_of_other_pairs_Å": {"Bi–Sc": 3.26, "Bi–Ga": 3.27, "Bi–Bi": 3.89, "Sc–Ga": 3.94}, "lowest_mixture_of_other_formulas": [{"formula": "Bi2O3", "space_group": "P2_1/c", "share_of_atoms": 0.375, "formation_energy_eV_per_atom": -1.284, "structure_is_from": "the Materials Project"}, {"formula": "Bi2Ga4O9", "space_group": "Pbam", "share_of_atoms": 0.375, "formation_energy_eV_per_atom": -1.841, "structure_is_from": "the Materials Project"}, {"formula": "Sc2O3", "space_group": "Ia-3", "share_of_atoms": 0.25, "formation_energy_eV_per_atom": -3.857, "structure_is_from": "the Materials Project"}], "energy_above_that_mixture_meV_per_atom": 57}, "notes_on_the_results": {"notes": ["Through its 8 O, Bi shares faces with 1 Sc and 1 Ga, edges with 4 Bi, 2 Sc and 2 Ga, and corners with 6 Bi, 1 Sc and 1 Ga. Through its 6 O, Sc shares faces with 2 Bi, edges with 4 Bi, and corners with 2 Bi and 6 Ga. Through its 6 O, Ga shares faces with 2 Bi, edges with 4 Bi, and corners with 2 Bi and 6 Sc.", "The formation energy is relative to rhombohedral Bi, hcp Sc (ferromagnetic in r²SCAN, unlike the real metal; the moments lower that metal by about 40 meV per Sc atom), α-Ga and O₂ molecules.", "No moments survive from a start with parallel spins.", "The band gap is indirect, from a point near k = (0, 0.37, 0) to the zone-boundary point k = (0.5, 0, 0). The least direct gap lies at Γ. Here k is in the reciprocal axes of the conventional cell.", "Without spin–orbit coupling, a wide gap in r²SCAN of an oxide of Bi is typically within about 10% of the measured edge of absorption."]}, "run_times": {"relaxation_and_ground_state": ["The learned potential PET-MAD, first guess at the structure, which DFT may not use (20 atoms): 12 s on 4 vCPUs (Intel Xeon).", "r²SCAN single point, 2 runs (20 atoms): 10 s (24 k-points) and 17 s (36 k-points, spin-polarised) on 4 vCPUs (AMD EPYC).", "r²SCAN single point (20 atoms, 150 k-points): 12 s on 16 vCPUs (AMD EPYC).", "r²SCAN relaxation (20 atoms, 36 k-points, 7 steps): 11 s on 16 vCPUs (AMD EPYC).", "r²SCAN single point with band energies, 2 runs (20 atoms, 36 k-points): 8 s (bands at 37 k-points) and 12 s (bands at 93 k-points) on 16 vCPUs (AMD EPYC).", "r²SCAN+SOC single point with band energies, 2 runs (20 atoms, 24 k-points): 15 s (bands at 14 k-points) and 16 s (with a search for the band edges over many further k-points) on 16 vCPUs (AMD EPYC).", "Together these used 22 vCPU-minutes."]}}